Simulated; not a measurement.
{"material": "I4/mcm CoSn₂(100) on R-3m Sb(0001)", "family": "joints between two conductors", "design": {"substrate": "Sb", "film": "CoSn2", "fit": 1}, "method": "One abrupt interface between two stoichiometric slabs in vacuum, at 0 K, with the film strained to the substrate. Indices are on the axes of each space group's standard setting. Each crystal was relaxed beforehand in r²SCAN+rVV10 in VASP. The learned potential PET-MAD ranked its faces and endings, and with D3 chose the arrangement, and but for magnetic metals and some other magnets set the film's thinning and inner displacements and each slab's far face, which DFT holds as they are. r²SCAN+rVV10 in our DFT code (PAW, 480 eV, dipole correction) relaxed up to 6 Å on each side of the interface, and the same atoms of each slab alone, for up to three pairs of endings. The values are those of the pair with the highest work of separation less the cost of its two cuts, which is the potential's less what the bare slabs gain in DFT.", "check_against_measurements": {"summary": "The works were compared with published values for 30 pairs. The 6 pairs of solid elements, whose values rest on estimated surface energies, were 0.27 J/m² off (root mean square), but the 24 of a metal on a carbide, nitride or boride, mostly measured as liquid drops and then raised by 28% (the median by which the solid metals' calculated surface energies exceed their liquids' measured surface tensions), were 1.3 J/m² too high on average, and their differences hardly beat predicting none (1.15 against 1.26 J/m²). The work functions of 41 faces, nearly all of elements, were 0.31 eV off, and 0.11 eV too low on average. Works between other compounds, and the distance, are unchecked. About a fifth of the library was added after this comparison: most of its magnets, ordered alloys and semimetals, every crystal of over 24 atoms, and those with Pr, Nd or a noble gas.", "properties": {"work of separation": {"bar": "missed, with an error in a change of 1.18 J/m², against a bar of 0.45 and 1.44 for predicting no change", "least_change_taken_as_resolved": "1.45 J/m²"}, "contact potential": {"bar": "missed, with an error in a change of 0.41 eV, against a bar of 0.30 and 0.82 for predicting no change", "least_change_taken_as_resolved": "0.45 eV"}}}, "warnings": ["Nothing tests how far the two crystals would react in time, or whether this interface could be grown. Other faces, endings or oxygen contents can give very different values."], "caution": "Some of these results are doubtful; see the notes after them.", "substrate": {"formula": "Sb", "space_group": "R-3m", "lattice_lengths_A": [4.33, 4.33, 11.337], "face": "(0001)", "cells_in_the_ending": 1, "outer_planes_before_relaxing": "Sb, Sb at 1.5 Å", "bare_work_function_eV": 4.27}, "film": {"formula": "CoSn2", "space_group": "I4/mcm", "lattice_lengths_A": [6.29, 6.29, 5.416], "face": "(100)", "cells_in_the_ending": 1, "outer_planes_before_relaxing": "Sn₂, Co₂ at 1.0 Å, Sn₂ at 2.1 Å", "on_the_relaxed_bare_face": "each element's outermost atom lies at a depth of 0.0 Å for Sn and 1.3 Å for Co", "note": "The lattice lengths are the unstrained crystal's, and the bare levels the strained film's.", "bare_work_function_eV": 4.38}, "fit": "4 cells of CoSn₂(100) on 9 of Sb(0001), with [012] along [1-210], in 146.1 Å² and 168 atoms; the film is strained by +3.9% and +3.2% in the plane and −1.7% along its normal", "values": {"work_of_separation_J_per_m2": 0.56, "shortest_distance_across_A": 2.93, "contact_potential_eV": 0.11}, "standard_errors": {}, "definitions": {"work_of_separation_J_per_m2": "The energy to part the interface into two relaxed slabs, with the film still strained.", "shortest_distance_across_A": "The shortest distance between an atom of the substrate and one of the film.", "contact_potential_eV": "The film's work function less the substrate's, on the bare faces that join."}, "search": ["the learned potential PET-MAD, with D3's dispersion, relaxed 32 placings, and has a work of separation of 0.62 J/m² for this one", "Sb ends, before relaxing and in one cell of its face, in Sb, Sb at 1.5 Å", "CoSn₂ ends, before relaxing and in one cell of its face, in Sn₂, Co₂ at 1.0 Å, Sn₂ at 2.1 Å"], "other_endings": [], "bonding": "shortest distance across 2.93 Å (Sn–Sb, the film's atom first); contacts within 1.17 times their covalent radii and 0.7 Å of both atoms' shortest: Sn–Sb 5.5 per nm² at 2.93–3.24 Å", "structure": {"cell_A": [[12.989, 0.0, 0.0], [-6.494, 11.249, 0.0], [0.0, 0.0, 40.32]], "symbols": "Sb Sb Sb Sb Sb Sb Sb Sb Sb Sb Sb Sb Sb Sb Sb Sb Sb Sb Sb Sb Sb Sb Sb Sb Sb Sb Sb Sb Sb Sb Sb Sb Sb Sb Sb Sb Sb Sb Sb Sb Sb Sb Sb Sb Sb Sb Sb Sb Sb Sb Sb Sb Sb Sb Sb Sb Sb Sb Sb Sb Sb Sb Sb Sb Sb Sb Sb Sb Sb Sb Sb Sb Sn Sn Co Co Sn Sn Sn Sn Co Co Sn Sn Sn Sn Co Co Sn Sn Sn Sn Co Co Sn Sn Sn Sn Co Co Sn Sn Sn Sn Co Co Sn Sn Sn Sn Co Co Sn Sn Sn Sn Co Co Sn Sn Sn Sn Co Co Sn Sn Sn Sn Co Co Sn Sn Sn Sn Co Co Sn Sn Sn Sn Co Co Sn Sn Sn Sn Co Co Sn Sn Sn Sn Co Co Sn Sn Sn Sn Co Co Sn Sn Sn Sn Co Co Sn Sn", "substrate_atoms": 72, "positions_from_the_learned_potential_A": [[0.0, 0.01, 6.86], [2.17, 1.25, 8.36], [0.0, 2.5, 10.68], [2.16, 3.75, 12.17], [2.16, 1.25, 14.44], [0.01, 2.5, 15.93], [6.37, 11.21, 18.26], [2.14, 1.19, 19.78], [-2.16, 3.75, 6.86], [0.0, 5.0, 8.36], [-2.16, 6.25, 10.68], [-0.0, 7.5, 12.17], [0.0, 5.0, 14.44], [-2.19, 6.26, 15.95], [10.85, 3.67, 18.19], [-0.03, 4.98, 19.82], [-4.33, 7.5, 6.86], [-2.16, 8.75, 8.36], [-4.32, 10.0, 10.68], [-2.16, 11.25, 12.17], [-2.16, 8.75, 14.44], [-4.33, 9.99, 15.94], [-4.22, 7.56, 18.05], [-2.12, 8.77, 19.6], [4.33, 0.01, 6.86], [6.5, 1.25, 8.36], [4.33, 2.5, 10.68], [6.49, 3.75, 12.17], [6.49, 1.25, 14.44], [4.32, 2.49, 15.93], [4.28, 0.03, 18.14], [6.42, 1.24, 19.77], [2.17, 3.75, 6.86], [4.33, 5.0, 8.36], [2.17, 6.25, 10.68], [4.33, 7.5, 12.17], [4.33, 5.0, 14.44], [2.15, 6.26, 15.94], [2.05, 3.68, 18.26], [4.31, 5.01, 19.56], [0.0, 7.5, 6.86], [2.17, 8.75, 8.36], [0.0, 10.0, 10.68], [2.16, 11.25, 12.17], [2.16, 8.75, 14.44], [0.02, 9.99, 15.96], [0.12, 7.49, 18.15], [2.17, 8.72, 19.79], [8.66, 0.01, 6.86], [10.83, 1.25, 8.36], [8.66, 2.5, 10.68], [10.82, 3.75, 12.17], [10.82, 1.25, 14.44], [8.67, 2.48, 15.96], [8.62, 0.01, 18.25], [10.79, 1.26, 19.86], [6.5, 3.75, 6.86], [8.66, 5.0, 8.36], [6.5, 6.25, 10.68], [8.66, 7.5, 12.17], [8.66, 5.0, 14.44], [6.47, 6.23, 15.94], [6.51, 3.73, 18.14], [8.69, 5.02, 19.53], [4.33, 7.5, 6.86], [6.5, 8.75, 8.36], [4.33, 10.0, 10.68], [6.49, 11.25, 12.17], [6.49, 8.75, 14.44], [4.34, 10.02, 15.96], [4.31, 7.53, 18.15], [6.51, 8.7, 19.7], [7.15, 7.06, 33.46], [1.42, 0.12, 33.45], [7.53, 9.21, 32.15], [5.1, 7.8, 32.15], [5.22, 10.39, 31.67], [-3.15, 8.03, 31.67], [-4.83, 10.94, 30.33], [6.9, 7.49, 30.33], [3.48, 10.62, 29.4], [12.41, 0.78, 29.4], [4.42, 6.17, 28.36], [5.77, 9.45, 28.36], [7.4, 6.63, 27.35], [1.17, 0.54, 27.35], [7.54, 9.21, 26.26], [5.08, 7.81, 26.25], [5.27, 10.31, 25.4], [-3.19, 8.11, 25.38], [-4.76, 10.86, 24.02], [6.83, 7.6, 24.04], [3.45, 10.62, 23.57], [12.42, 0.76, 23.58], [4.68, 5.8, 22.33], [5.48, 9.87, 22.26], [10.4, 1.43, 33.46], [-1.83, 5.74, 33.45], [10.78, 3.58, 32.15], [8.34, 2.18, 32.15], [8.47, 4.77, 31.67], [0.09, 2.4, 31.67], [-1.58, 5.31, 30.33], [10.15, 1.86, 30.33], [6.72, 4.99, 29.4], [9.16, 6.4, 29.4], [7.67, 0.54, 28.36], [9.02, 3.82, 28.36], [10.64, 1.01, 27.35], [-2.07, 6.17, 27.35], [10.78, 3.59, 26.25], [8.35, 2.19, 26.26], [8.53, 4.7, 25.41], [0.06, 2.51, 25.37], [-1.53, 5.19, 23.97], [10.12, 1.94, 24.08], [6.73, 4.99, 23.6], [9.15, 6.39, 23.57], [7.9, 0.15, 22.27], [8.77, 4.17, 22.32], [2.28, 4.24, 33.46], [3.04, 8.55, 33.45], [2.66, 6.4, 32.15], [0.23, 4.99, 32.15], [0.35, 7.58, 31.67], [4.97, 5.22, 31.67], [3.29, 8.12, 30.33], [2.03, 4.68, 30.33], [-1.39, 7.81, 29.4], [1.04, 9.21, 29.4], [-0.45, 3.35, 28.36], [0.9, 6.64, 28.36], [2.52, 3.82, 27.35], [2.8, 8.98, 27.35], [2.65, 6.4, 26.25], [0.22, 4.99, 26.26], [0.38, 7.49, 25.38], [4.92, 5.31, 25.42], [3.31, 8.04, 24.06], [1.97, 4.78, 24.0], [-1.42, 7.79, 23.54], [1.01, 9.21, 23.56], [-0.18, 2.82, 22.14], [0.67, 7.02, 22.22], [-0.96, 9.87, 33.46], [6.29, 2.93, 33.45], [5.91, 0.77, 32.15], [-3.02, 10.62, 32.15], [3.6, 1.96, 31.67], [1.72, 10.84, 31.67], [6.54, 2.5, 30.33], [-1.22, 10.3, 30.33], [1.85, 2.18, 29.4], [4.29, 3.59, 29.4], [-3.7, 8.98, 28.36], [4.15, 1.01, 28.36], [-0.72, 9.44, 27.35], [6.04, 3.36, 27.35], [5.91, 0.77, 26.27], [-3.02, 10.61, 26.24], [3.66, 1.86, 25.38], [1.65, 10.92, 25.4], [6.6, 2.4, 24.06], [-1.3, 10.39, 23.97], [1.87, 2.2, 23.56], [4.29, 3.61, 23.6], [-3.54, 8.56, 22.25], [4.0, 1.52, 22.2]], "relaxed_positions_A": [[0.0, 0.01, 6.86], [2.17, 1.25, 8.36], [0.0, 2.5, 10.68], [2.16, 3.75, 12.17], [2.16, 1.25, 14.44], [-0.0, 2.51, 15.94], [6.37, 11.22, 18.27], [2.11, 1.21, 19.82], [-2.16, 3.75, 6.86], [0.0, 5.0, 8.36], [-2.16, 6.25, 10.68], [0.0, 7.5, 12.17], [0.0, 5.0, 14.44], [-2.19, 6.26, 15.96], [10.84, 3.66, 18.19], [-0.04, 4.99, 19.83], [-4.33, 7.5, 6.86], [-2.16, 8.75, 8.36], [-4.32, 10.0, 10.68], [-2.16, 11.25, 12.17], [-2.16, 8.75, 14.44], [-4.34, 10.0, 15.96], [-4.24, 7.59, 18.05], [-2.12, 8.78, 19.61], [4.33, 0.01, 6.86], [6.5, 1.25, 8.36], [4.33, 2.5, 10.68], [6.49, 3.75, 12.17], [6.49, 1.25, 14.44], [4.32, 2.5, 15.94], [4.27, 0.05, 18.16], [6.41, 1.25, 19.79], [2.17, 3.75, 6.86], [4.33, 5.0, 8.36], [2.17, 6.25, 10.68], [4.33, 7.5, 12.17], [4.33, 5.0, 14.44], [2.14, 6.27, 15.95], [2.06, 3.68, 18.26], [4.31, 5.01, 19.56], [0.0, 7.5, 6.86], [2.17, 8.75, 8.36], [0.0, 10.0, 10.68], [2.16, 11.25, 12.17], [2.16, 8.75, 14.44], [0.0, 10.0, 15.98], [0.11, 7.49, 18.16], [2.16, 8.73, 19.81], [8.66, 0.01, 6.86], [10.83, 1.25, 8.36], [8.66, 2.5, 10.68], [10.82, 3.75, 12.17], [10.82, 1.25, 14.44], [8.66, 2.48, 15.97], [8.63, 0.01, 18.26], [10.77, 1.26, 19.88], [6.5, 3.75, 6.86], [8.66, 5.0, 8.36], [6.5, 6.25, 10.68], [8.66, 7.5, 12.17], [8.66, 5.0, 14.44], [6.47, 6.25, 15.95], [6.51, 3.72, 18.15], [8.69, 5.04, 19.53], [4.33, 7.5, 6.86], [6.5, 8.75, 8.36], [4.33, 10.0, 10.68], [6.49, 11.25, 12.17], [6.49, 8.75, 14.44], [4.33, 10.02, 15.97], [4.3, 7.54, 18.16], [6.51, 8.7, 19.71], [7.15, 7.06, 33.48], [1.42, 0.12, 33.47], [7.53, 9.21, 32.17], [5.1, 7.8, 32.17], [5.22, 10.39, 31.7], [-3.15, 8.03, 31.69], [-4.83, 10.94, 30.35], [6.9, 7.49, 30.35], [3.48, 10.62, 29.42], [12.41, 0.78, 29.42], [4.42, 6.16, 28.38], [5.77, 9.45, 28.38], [7.4, 6.63, 27.37], [1.17, 0.54, 27.37], [7.54, 9.22, 26.29], [5.08, 7.81, 26.27], [5.28, 10.3, 25.41], [-3.19, 8.11, 25.39], [-4.76, 10.87, 24.07], [6.85, 7.59, 24.06], [3.46, 10.63, 23.58], [12.43, 0.76, 23.58], [4.7, 5.82, 22.35], [5.49, 9.84, 22.31], [10.4, 1.43, 33.48], [-1.83, 5.74, 33.47], [10.78, 3.58, 32.17], [8.34, 2.18, 32.17], [8.47, 4.77, 31.7], [0.1, 2.4, 31.69], [-1.58, 5.31, 30.35], [10.15, 1.86, 30.35], [6.72, 4.99, 29.42], [9.16, 6.4, 29.42], [7.67, 0.54, 28.38], [9.02, 3.82, 28.38], [10.64, 1.01, 27.37], [-2.07, 6.17, 27.37], [10.78, 3.58, 26.26], [8.35, 2.18, 26.28], [8.55, 4.7, 25.42], [0.06, 2.53, 25.37], [-1.53, 5.19, 23.98], [10.14, 1.92, 24.12], [6.73, 4.99, 23.62], [9.14, 6.38, 23.57], [7.89, 0.16, 22.31], [8.75, 4.17, 22.33], [2.28, 4.24, 33.48], [3.04, 8.55, 33.47], [2.66, 6.4, 32.17], [0.23, 4.99, 32.17], [0.35, 7.58, 31.7], [4.97, 5.22, 31.69], [3.29, 8.12, 30.35], [2.03, 4.68, 30.35], [-1.39, 7.81, 29.42], [1.04, 9.21, 29.42], [-0.45, 3.35, 28.38], [0.9, 6.64, 28.38], [2.53, 3.82, 27.37], [2.8, 8.98, 27.37], [2.65, 6.4, 26.27], [0.23, 5.0, 26.3], [0.38, 7.48, 25.38], [4.9, 5.31, 25.43], [3.31, 8.06, 24.1], [1.98, 4.76, 24.03], [-1.41, 7.79, 23.54], [1.02, 9.21, 23.55], [-0.18, 2.84, 22.17], [0.66, 7.0, 22.26], [-0.96, 9.87, 33.48], [6.29, 2.93, 33.47], [5.91, 0.77, 32.17], [-3.02, 10.62, 32.17], [3.6, 1.96, 31.7], [1.72, 10.84, 31.69], [6.54, 2.5, 30.35], [-1.22, 10.3, 30.35], [1.85, 2.18, 29.42], [4.29, 3.59, 29.42], [-3.7, 8.98, 28.38], [4.15, 1.01, 28.38], [-0.72, 9.44, 27.37], [6.05, 3.36, 27.37], [5.91, 0.77, 26.3], [-3.01, 10.61, 26.26], [3.67, 1.85, 25.38], [1.64, 10.92, 25.4], [6.59, 2.41, 24.09], [-1.29, 10.37, 24.01], [1.87, 2.19, 23.55], [4.29, 3.61, 23.61], [-3.54, 8.55, 22.28], [4.02, 1.51, 22.23]], "largest_force_eV_per_A": 0.036}, "notes_on_the_results": {"warnings": ["Sb has few states at its Fermi level, which its faces, strain or doping can therefore move, and it's calculated without spin–orbit coupling."]}, "run_times": ["structure search with the learned potential PET-MAD and D3 (168 atoms): 203 s on 16 vCPUs (AMD EPYC).", "r²SCAN+rVV10 relaxation of a slab in our DFT code, 3 runs (72 to 168 atoms): 59 to 547 s each on 16 vCPUs (AMD EPYC).", "r²SCAN+rVV10 single point of a slab in our DFT code (168 atoms): 590 s on 60 vCPUs (Intel Xeon).", "r²SCAN+rVV10 single point of a slab in our DFT code, 2 runs (72 to 96 atoms): 128 to 270 s each on 16 vCPUs (AMD EPYC)."]}